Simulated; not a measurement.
{"formula": "In2S3", "space_group": "R-3c", "property": "barrier to an atom's migration", "of": {"atom": "S", "mechanism": "interstitial", "path": "the easiest"}, "method": {"name": "HSE06 in a supercell, on paths from nudged elastic bands in the learned potential PET-MAD", "program": "The DFT code, with UPET 0.3.1 and ASE 3.30 for the paths", "known_error": "In our tests on 21 barriers of charged defects in insulators, nearly all of them vacancies, HSE06 missed the measured one by 0.16 eV on average and was too low in 17, where r²SCAN missed by 0.13 eV; none of those defects was neutral."}, "notes": ["The barrier is the least energy, above the lowest form of one isolated interstitial, at which the hops that were found join into an endless path. The energy to make the interstitial, its binding to other defects, and zero-point motion are left out.", "The supercell has 80 atoms and repeats every 13.2 Å, with the crystal's lattice held. The supercell is neutral, but its interstitial may pass charge to the crystal's bands, and a real one may be charged. The lattice is r²SCAN's, and HSE06's own could give another barrier.", "The potential's own figures, the hops' lengths and the size corrections come from structures that the learned potential PET-MAD relaxed and DFT didn't. The potential was trained on r²SCAN.", "Each energy has its own size correction, for the strain between the defect and its periodic copies, which the potential finds in a cell of 320 atoms.", "HSE06 samples the supercell's whole zone with one special k-point.", "For such a defect a potential can be much farther from DFT than for a simple ion in a salt.", "The search follows a limited number of forms and hops, and can miss a lower path.", "Fixed settings of the search for hops, unless a run says otherwise: BFGS relaxes the defect's forms to 0.015 eV/Å or for 150 steps, whichever comes first. Each hop is first relaxed halfway along, in up to 5 of the roomiest ways past the atoms in between. Only hops that may bear on a barrier, and a few more, get a band, by one of those ways. Another way gets one only if its middle lies below that band's top, so a lower way can be missed. A band starts with 5 to 9 images between its ends, and has springs of 1 eV/Å² and the improved tangent. FIRE moves it to 0.3 eV/Å or for 25 steps, and then, with its top image climbing and looser limits for the others, to 0.04 eV/Å or for 80 steps. A band that passes a resting place is split there. A top image that hasn't settled is then moved on its own, by BFGS. A hop is given up if its ends relax to other places, if over 0.12 eV/Å is left on its top image, or if an atom jumps over 2.2 Å between images. In a larger cell BFGS relaxes each form and saddle to 0.01 eV/Å or for 110 steps, with a saddle kept from moving along its unstable mode, or along its band if none is found. It counts as lost there if its fastest atom's distance to one of its 4 nearest neighbours changes by over 0.3 Å. Any band still running 120 minutes into the search is stopped, and so is any relaxation at 180 minutes.", "Fixed settings of the denser bands in PET-MAD: up to 12 hops that still have no saddle, and may decide the easiest path or the barrier that was asked for, get such bands from two starts, and keep the lower. Those have 7 to 35 images between their ends, whatever number the run has set, and springs of 5 eV/Å². FIRE moves them whole for up to 250 steps, and only then do their top images climb, by BFGS. They are given up 220 minutes into the search, and in this potential the search's other two limits on time are 180 minutes longer than usual.", "Fixed settings of DFT's correction of a hop: it takes up to 10 quasi-Newton steps, which start from the potential's force constants and move no atom over 0.2 Å. They end once the next is predicted to change the energy by under 0.02 eV, or 0.06 after the last that is allowed, and that change is added. A saddle whose first forces reach 0.15 eV/Å (rms) is also tested by a step off it, if any step is left. HSE06 takes its own such steps after the semilocal functional's, from that one's geometry and force constants wherever it has settled the cell.", "The remaining notes are on the crystal's structure and ground state.", "The measured crystal that matches it was made under high pressure, and may be only metastable at normal pressure.", "A real form can lie above another if it is made at high pressure or temperature. DFT can also misrank two forms, as r²SCAN puts rutile above anatase, and hcp Co above bcc."], "structure": {"cell": {"a": 6.6, "c": 17.729}, "sites": [["In", "12c", 0, 0, 0.1456], ["S", "18e", 0.2996, 0, 0.25]], "relaxed_in": "r²SCAN", "starting_structure": "a measured one from the Crystallography Open Database"}, "values": {"barrier_eV": 0.34, "path_crosses_the_crystal": "in the ab plane", "hops_calculated_in_DFT": [{"between": "form C and form C", "length_Å": 1.65, "direction": "in the ab plane", "saddle_above_the_lowest_form_eV": 0.34}], "energy_above_the_lowest_form_eV": {"form A": 0.0, "form C": 0.08, "form B": 0.11}, "neighbours_of_the_moving_atom": {"at_the_limiting_saddle": "1 In at 2.36 Å and 2 S at 2.28 to 2.35 Å", "nearest_other_atom_there": "S at 3.06 Å", "nearest_In_there_had_they_not_moved": "1.76 Å"}, "size_correction_in_the_barrier_eV": -0.03, "by_the_learned_potential_alone": {"barrier_eV": 0.34, "energies_along_the_limiting_hop_without_size_correction_eV": [0.16, 0.22, 0.37, 0.25, 0.2, 0.19, 0.17], "limiting_hop_bows_by_Å": 0.5}}, "ground_state": {"method": "r²SCAN", "program": "dft", "energy_above_hull_meV_per_atom": 21, "magnetic_order": "none"}, "notes_on_the_results": {"notes": ["As the potential relaxes it, without DFT, the interstitial can rest in several forms. Form A is a pair of S atoms 2.03 Å apart, in place of one on a site of S. Form B, which is 0.01 eV higher, is a pair of S atoms 2.02 Å apart, in place of one on a site of S. Form C, which is 0.13 eV higher, is at (0.23, 0.50, 0.22), with 1 In at 2.40 Å and 1 S at 2.01 Å.", "The path also needs 1 other kind of hop, with a lower saddle, which this calculation left to the potential.", "For comparison, r²SCAN by the DFT code puts the limiting saddle 0.39 eV above the same form of the interstitial, with the same correction for the cell's size, where HSE06 has 0.34. r²SCAN's forces were already small for the interstitial, which it left as the potential had relaxed it.", "The interstitial and the saddle were both started with a spin, and ended with none.", "On the interstitial as the potential had relaxed it, HSE06 found forces of 0.06 eV/Å (rms), and took 1 step, which moved atoms by up to 0.03 Å. On the saddle as r²SCAN had relaxed it, HSE06 found forces of 0.04 eV/Å (rms), for which the change from relaxing, under 0.02 eV, was only estimated.", "Of 15 candidate hops, the potential has a finished band for 7. The search dropped 4 of the 15 beforehand, for lying over about 5 eV halfway or for sliding to another resting place. With no correction for the cell's size, it has the limiting hop's top at 0.37 eV. The lowest hops that this calculation left to the potential are one from form A to form C, of 1.04 Å, with its top at 0.19 eV; one from form A to form B, in which the interstitial only turns in place, 2 atoms moving by 0.81 and 0.80 Å, at 0.27 eV; one from form A to form B, in which 3 atoms move, but not in step, by 1.90, 1.08 and 1.04 Å, at 0.53 eV. Those with no finished band include one from form A to form A, in which 3 atoms move, by 2.33, 1.04 and 1.04 Å, whose roughly relaxed middle lies at 0.45 eV.", "HSE06's barrier was sought only for the easiest path. In the semilocal functional, the easiest path takes 0.39 eV, and joining hops into one network in all three directions takes 0.57 eV, by a calculation that rests partly on structures which only the potential relaxed.", "In the supercell the potential has 0.37 eV for the saddle that limits its own easiest path, and on the same structures, with no atom moved, a second potential, PET-OMat, has 0.37 eV.", "The remaining notes are on the crystal's structure and ground state.", "The crystal lies 21 meV per atom above another structure of this formula, a measured one (COD 4000813) in space group I4_1/amd.", "At its size, the gap in r²SCAN is typically 20 to 40% too narrow, by our tests, and can be under half the real one."]}, "run_times": {"this_property": ["HSE06 single point, 8 runs: from 10 s (10 atoms, 3×3×3 k-mesh) to 4.7 min (81 atoms, 1 k-point, spin-polarised) on 16 vCPUs (AMD EPYC), summing to 27 min.", "r²SCAN single point (10 atoms, 3×3×3 k-mesh): 7 s on 4 vCPUs (AMD EPYC 7R43).", "r²SCAN single point, 5 runs (81 atoms, 1 k-point, spin-polarised): 23 to 31 s each on 16 vCPUs (AMD EPYC), summing to 2.2 min.", "The learned potential PET-MAD, relaxations and nudged elastic bands for an interstitial's hops, then single points of the smaller cell in PET-OMat (81 atoms, at least 7 paths, minima and saddles relaxed again with 321 atoms): 23 min on 16 vCPUs (Intel Xeon).", "The learned potential PET-MAD, finite-difference Hessian to precondition DFT's steps, 4 runs (81 atoms): 54 to 56 s each on 4 vCPUs (Intel Xeon), summing to 3.7 min.", "Together these used 14 vCPU-hours."]}}